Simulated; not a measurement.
{"formula": "SbOBr", "space_group": "C2/m", "property": "electric field gradients and quadrupole couplings", "method": {"name": "r²SCAN+rVV10", "program": "dft", "known_error": "In our tests on 74 crystals, 83 quadrupole couplings of various elements lay typically 10% from the measured ones, and within 25% four times in five, though small ones can be far off."}, "notes": ["The gradients are for atoms at rest. Vzz is the tensor's principal value of largest size. A coupling is the size of eQVzz/h, for the isotope's tabulated quadrupole moment Q (Stone, IAEA, INDC(NDS)-0833, 2021).", "Spin–orbit coupling is left out, which can move the gradients at and beside Sb. In our tests it moved some heavy elements' by next to nothing, and Bi's in Bi₂Se₃ by over half.", "The remaining notes are on the crystal's structure and ground state.", "The gap in r²SCAN+rVV10 is typically 20 to 30% too narrow, by our tests."], "values": {"sites": {"Sb": {"Vzz_1e21_V_per_m2": -32.4, "asymmetry": 0.08, "isotope": "121Sb", "quadrupole_coupling_size_MHz": 425, "highest_NQR_line_MHz": 127}, "O": {"Vzz_1e21_V_per_m2": -7.85, "asymmetry": 0.32, "isotope": "17O", "quadrupole_coupling_size_MHz": 4.86, "highest_NQR_line_MHz": 1.43}, "Br": {"Vzz_1e21_V_per_m2": 36.8, "asymmetry": 0.12, "Vzz_axis": "towards a neighbouring Sb", "isotope": "79Br", "quadrupole_coupling_size_MHz": 274, "highest_NQR_line_MHz": 138}}}, "structure": {"cell": {"a": 11.114, "b": 4.126, "c": 6.519, "beta": 108.6}, "sites": [["Sb", "4i", 0.1892, 0, 0.288], ["O", "4i", 0.2661, 0, 0.6112], ["Br", "4i", 0.3991, 0, 0.1905]], "relaxed_in": "r²SCAN+rVV10", "starting_structure": "a calculated one from the Alexandria database"}, "ground_state": {"method": "r²SCAN+rVV10", "program": "dft", "energy_above_hull_meV_per_atom": 7, "magnetic_order": "none"}, "notes_on_the_results": {"notes": ["By Löwdin's projections, Br's p orbital along the axis of Vzz holds 1.55 electrons, and the two across it 1.92 each on average. These counts move charge from anions to cations, so they compare only between sites with like neighbours, and to about 0.03 electron. In our tests such counts followed large changes of a gradient, but not always those of about 10%.", "The remaining notes are on the crystal's structure and ground state.", "The crystal's relaxation began in space group P-1 with 6 atoms in the primitive cell, and ended within 0.03 Å of the higher symmetry of space group C2/m.", "The crystal lies 7 meV per atom above another structure of this formula, one from the Materials Project in space group P2_1/c, whose strongest bonds, judged by their lengths, form a three-dimensional network."]}, "run_times": {"this_property": ["r²SCAN+rVV10 single point with electric field gradients (6 atoms, 315 k-points): 29 s on 4 vCPUs (Intel Xeon).", "r²SCAN+rVV10 single point (6 atoms, 315 k-points): 39 s on 4 vCPUs (Intel Xeon).", "Together these used 4.5 vCPU-minutes."]}}